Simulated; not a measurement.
{"formula": "SrYNi2In4", "space_group": "Amm2", "property": "orbital make-up of the electronic states", "method": {"name": "r²SCAN, with Löwdin's projections of the states", "program": "our DFT code", "known_error": "In our tests on 61 crystals, our DFT code and VASP agreed within 0.05 eV on a centre and 1 point on a share nine times in ten, but another choice of orbitals often changes a share by 10 to 60% of itself, and typically moves a centre by 0.1 eV, or by 0.3 for an early metal's d and 0.7 for a metal's p."}, "notes": ["Our DFT code projects the states on free atoms' orbitals, made orthogonal by Löwdin's method, and our own script averages over energy, so counts and shares are approximate.", "A shell's centre is the mean energy of the middle 80% of its filled states, over all its element's atoms, and its marks are the means around their 10% and 90% points. Its count includes its share of the bonds, so a formally empty shell has one too.", "Energies are from the Fermi level, and states are counted down to −12 eV, or −17 for Y 4d, In 5s and In 5p. A shell may have gaps between its marks, so its centre is a mean and needn't be a level. Weight in a distant band can pull a mark far out, and the centre too.", "Densities of states are of both spins, and are converged to about 5%, except beside narrow peaks and in dips. Those at the Fermi level are averaged over about 0.1 eV, so beside a steep edge they take in its tail.", "The rest of the states lies in shells that aren't named, such as most elements' outer s, or in no orbital, as between the atoms. Most metals' empty p shells aren't projected on, so their neighbours' counts and shares take in part of that weight.", "The empty d shell of Sr is projected on for the shares, and not for the counts.", "The d shells of Sr and Y are wide enough to take in part of the neighbours' states, so their weight in the filled states and at the Fermi level can be too high.", "These states are calculated without spin–orbit coupling, which would split In 5p."], "values": {"filled_shells": {"Y 4d": {"electrons_per_atom": 2.0, "centre_eV": -2.16, "lower_mark_eV": -6.0, "upper_mark_eV": -0.3}, "Ni 3d": {"electrons_per_atom": 9.0, "centre_eV": -1.6, "lower_mark_eV": -2.4, "upper_mark_eV": -0.9}, "In 5s": {"electrons_per_atom": 1.2, "centre_eV": -5.79, "lower_mark_eV": -8.2, "upper_mark_eV": -2.1}, "In 5p": {"electrons_per_atom": 2.4, "centre_eV": -2.68, "lower_mark_eV": -6.4, "upper_mark_eV": -0.5}}, "states_at_the_fermi_level_per_eV_per_atom": 0.51, "mean_states_per_eV_per_atom_in_ranges_from_the_fermi_level": {"−1.5 to 0 eV": 0.99, "−0.3 to 0 eV": 0.52, "0 to 0.3 eV": 0.48, "0 to 1.5 eV": 0.44}, "shares_at_the_fermi_level_percent": {"In 5p": 39, "Y 4d": 19, "Ni 3d": 19, "Sr 4d": 10, "In 5s": 5, "the rest": 8}, "states_at_the_fermi_level_per_eV_per_atom_of_its_element": {"Sr 4d": 0.42, "Y 4d": 0.79, "Ni 3d": 0.38, "In 5s": 0.051, "In 5p": 0.39}}, "structure": {"cell": {"a": 7.54, "b": 4.331, "c": 10.699}, "sites": [["Sr", "2a", 0, 0, 0], ["Y", "2b", 0.5, 0, 0.1219], ["Ni", "2a", 0, 0, 0.2786], ["Ni", "2b", 0.5, 0, 0.8447], ["In", "4c", 0.2026, 0, 0.7124], ["In", "4c", 0.3069, 0, 0.4087]], "relaxed_in": "r²SCAN", "starting_structure": "a calculated one from the Open Quantum Materials Database"}, "ground_state": {"method": "r²SCAN", "program": "our DFT code", "energy_above_hull_meV_per_atom": 72, "magnetic_order": "none"}, "notes_on_the_results": {"notes": ["Within 1.5 eV of the Fermi level the density of states, per eV and atom and averaged over about 0.1 eV, is highest (3.05) at the lower end of that range. Within 1.5 eV of the Fermi level it is lowest (0.28) at +0.65 eV."]}, "run_times": {"this_property": ["Our DFT code, r²SCAN single point with density of states, 2 runs (8 atoms, 405 k-points, 2,304-point k-mesh for the density of states): 42 to 47 s each on 16 vCPUs (AMD EPYC).", "Of these, the runs added for the analysis of the shells (methods run: r²SCAN) used 13 vCPU-minutes.", "Of these, the runs added for the analysis of the Fermi level (methods run: r²SCAN) used 11 vCPU-minutes.", "A calculation may also rest on runs that weren't added for it."]}}